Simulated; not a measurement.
{"formula": "CaMgGe2", "space_group": "Pnma", "property": "Bader charges", "method": {"name": "r²SCAN, with Bader's analysis of the density", "program": "our DFT code", "known_error": "In our tests on over 100 crystals, our DFT code's and VASP's mean charges of an element differed by 0.01 e in the median, and by about 0.3 e at most, in perchlorates, where our DFT code's match a calculation with all the electrons."}, "notes": ["Sites are numbered by element in the order of the structure's list, and are given only where an element's atoms differ by 0.05 e or more.", "A Bader charge is not an oxidation state: in a salt it's usually smaller, and in an alloy it also counts how the atoms share the space.", "Our own script averages the atoms' charges, and gives any maximum of the density on a bond between two like atoms of a non-metal or metalloid to those atoms.", "Electrons between the atoms, as in an electride, count as an atom's unless the density has a maximum there."], "structure": {"cell": {"a": 8.218, "b": 3.901, "c": 11.076}, "sites": [["Ca", "4c", 0.1175, 0.25, 0.1359], ["Mg", "4c", 0.4978, 0.25, 0.8882], ["Ge", "4c", 0.1771, 0.25, 0.8121], ["Ge", "4c", 0.242, 0.25, 0.4441]], "relaxed_in": "r²SCAN", "starting_structure": "a calculated one from the Alexandria database"}, "values": {"mean_charges_e": {"Ca": 1.37, "Mg": 1.52, "Ge": -1.44}, "charges_of_unlike_sites_e": {"Ge1": -1.36, "Ge2": -1.53}, "mean_basin_volumes_Å3": {"Ca": 15.0, "Mg": 7.4, "Ge": 33.2}}, "ground_state": {"method": "r²SCAN", "program": "our DFT code", "energy_above_hull_meV_per_atom": 72, "magnetic_order": "none"}, "run_times": {"this_property": ["Our DFT code, r²SCAN single point with Bader charges (16 atoms, 264 k-points): 21 s on 16 vCPUs (Intel Xeon)."]}}